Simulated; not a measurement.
{"formula": "LaGaO3", "space_group": "Pnma", "property": "relaxed structure and ground state", "method": {"name": "PBE0", "program": "dft", "in_general": "The crystal is relaxed with density functional theory in a plane-wave PAW code, using PBE0, a hybrid functional with a quarter of exact exchange, with spin. DFT starts from a learned potential's guess (PET-MAD or PET-OMat) where that lies near the starting structure, and from the starting structure too where the guess goes far. A few collinear magnetic orders are tried wherever a moment survives, and the relaxation keeps the starting symmetry unless such an order lowers it. All this is at 0 K, for perfectly ordered crystals, without zero-point energy, spin–orbit coupling, a Hubbard U or long-range dispersion forces. Here r²SCAN relaxes each crystal first and searches its magnetic orders. PBE0 then relaxes it again on a coarser k-mesh, and its energy is corrected to the usual mesh by the change that r²SCAN shows between the two. In HSE06, where we tested it, that leaves an error of about 2 meV per atom in an insulator, and up to 20 in a metal. Where both functionals give a crystal no moments and a gap of over 0.15 eV, and r²SCAN shows that the coarser mesh displaces its structure, that is corrected in the same way."}, "structure": {"cell": {"a": 5.507, "b": 7.782, "c": 5.505}, "sites": [["La", "4c", 0.0273, 0.25, 0.4934], ["Ga", "4a", 0, 0, 0], ["O", "4c", -0.012, 0.25, 0.9288], ["O", "8d", 0.2212, 0.5383, 0.7218]], "relaxed_in": "PBE0", "starting_structure": "a measured one from the Crystallography Open Database", "before_relaxation": {"space_group": "Pnma", "cell": {"a": 5.49, "b": 7.771, "c": 5.523}, "sites": [["La", "4c", 0.0175, 0.25, 0.4964], ["Ga", "4a", 0, 0, 0], ["O", "4c", 0.005, 0.25, 0.9335], ["O", "8d", 0.219, 0.5371, 0.72]]}}, "values": {"volume_Å3_per_atom": 11.8, "density_g_per_cm3": 7.22, "formation_energy_eV_per_atom": -2.828, "band_gap_eV": 6.19, "least_direct_gap_eV": 6.29, "magnetic_order": "none"}, "measured": ["Measured at an unlisted temperature: a = 5.490 Å, b = 7.771 Å and c = 5.523 Å (Vasylechko et al., Materials Research Bulletin 35, 333, 2000; COD 1526869). The relaxed volume is 0.1% larger. In the measured cell, the relaxed fractional coordinates put every atom within 0.10 Å of its measured place."], "notes_on_the_results": {"notes": ["Relaxed LaGaO₃: space group Pnma, 20 atoms in the primitive cell, 11.80 Å³ per atom, 7.22 g/cm³", "Neighbours: La has 9 O at 2.41 to 3.00 Å [1 more O at 3.12 Å]. Ga has 6 O (4 at 1.98 and 2 at 1.99 Å) [GaO₆ octahedron]. O1 has 2 Ga at 1.99 Å (157° apart) and 3 La (1 at 2.41, 1 at 2.57 and 1 at 3.00 Å). O2 has 2 Ga at 1.98 Å (158° apart) and 3 La (1 at 2.45, 1 at 2.62 and 1 at 2.79 Å). The shortest La–Ga distance is 3.25 Å, La–La 3.84 Å and Ga–Ga 3.89 Å.", "Formation energy: −2.828 eV per atom, from double hcp La (space group P6_3/mmc), α-Ga (space group Cmce) and O₂ molecules.", "Magnetism: no moments.", "r²SCAN had relaxed the crystal to 11.82 Å³ per atom.", "Band gap (PBE0): 6.19 eV, indirect, from the zone-boundary point k = (0.5, 0, 0.5) to Γ. The least direct gap is 6.29 eV, at Γ. On this structure r²SCAN's gap is 4.42 eV, and its least direct gap is 4.55 eV. Here k is in the reciprocal axes of the conventional cell."]}, "run_times": {"this_calculation": ["r²SCAN single point, 4 runs (20 atoms): from 4 s (18 k-points) to 24 s (36 k-points, spin-polarised) on 4 vCPUs (AMD EPYC), summing to 54 s.", "r²SCAN relaxation (20 atoms, 36 k-points, 7 steps): 47 s on 4 vCPUs (AMD EPYC).", "PBE0 relaxation (20 atoms, 18 k-points, 5 steps): 95 s on 16 vCPUs (AMD EPYC).", "r²SCAN single point with band energies (20 atoms, 36 k-points, bands at 75 k-points): 6 s on 16 vCPUs (AMD EPYC).", "r²SCAN single point with band energies (20 atoms, 36 k-points, bands at 15 k-points): 8 s on 4 vCPUs (AMD EPYC).", "PBE0 single point with band energies (20 atoms, 24 k-points, bands at 2 k-points): 65 s on 16 vCPUs (Intel Xeon).", "Together these used 52 vCPU-minutes."]}}